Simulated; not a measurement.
{"material": "amorphous Sc₀.₈Ba₀.₂O₁.₄ on GaN", "family": "amorphous insulators on GaN and silicon carbide", "design": {"channel": "GaN", "host": "Sc", "guest": "Ba", "share": 0.2, "nitrogen": 0}, "what": "one cell of amorphous Sc₀.₈Ba₀.₂O₁.₄", "formula": "Ba9Sc36O63", "method": "Quenched from the melt with the learned potential PET-MAD, which also gave the vibrations, and relaxed with its cell in r²SCAN (our DFT code). The gap with vibrations is from one snapshot, so its difference from the gap at rest is noisy. A gap is at Γ. It passes over one filled level for every 20 anions, and up to as many empty ones that are spread over fewer than ten atoms. Our DFT code is version 0.2.0, and VASP is version 6.6.1, in our patched build r10. PET-MAD gives forces in two ways, as the gradient of its energy and by a quicker direct prediction, which needn't agree with it. This cell was quenched with the gradient, and the glasses in the method's own check against measurements with the direct forces. The optical permittivity is from r²SCAN in VASP.", "check_against_measurements": {"summary": "Barriers for holes were compared with 18 photoemission values from three groups, mostly of simple oxides on GaN. A change of insulator within one group's values was 0.63 eV off, against 1.03 eV for predicting no change, but among the metal oxides alone it was hardly better than predicting no change. Barriers for electrons failed the same check (1.6 eV off, no better than no change), and oxynitrides, the interface's own dipole and the other properties are unchecked.", "properties": {"barrier for holes": {"bar": "missed, with an error in a change of 0.63 eV, where 0.5 was allowed and predicting no change gives 1.03", "least_change_taken_as_resolved": "0.65 eV"}}, "failed": {"barrier for electrons": "an error in a change of 1.63 eV, against a bar of 0.50 and 1.60 for predicting no change"}}, "known_limit": "Against 12 measured cases on GaN and SiC, ten of this method's conduction edges were within about 0.8 eV, as often high as low. MgO's was about 3 eV too low, and that of an oxide of Al and Ti 1.5 eV too high. So a change in the barrier for electrons between insulators was no better than predicting none.", "caveats": ["By our own rule, a cell is partly crystallised if its cations' strongest Bragg peak is over half a perfect crystal's. Glassy ones have 0.15 to 0.4 of it, and some lie between.", "The hybrid's gaps of these glasses can miss those of real films by about 2 eV either way. Silica's is 9.9 eV against a measured 8.9 (Afanas'ev and Stesmans, 2000), and MgO's barriers on GaN are 2.3 eV for holes and 0.1 for electrons, against a measured 1.2 and 2.8 (Supardan and colleagues, 2019)."], "quench_ps": 13.8, "partly_crystallised": false, "density_g_cm3": 3.99, "optical_permittivity_zz": 3.808, "gap_ev": {"r2scan": 3.967, "hse06": 4.984, "dielectric_dependent_pbe0": 5.841, "dielectric_dependent_pbe0_with_vibrations": 5.478}, "cations": {"Ba": {"anions_around": 6.111, "median_bond_angstrom": 2.733}, "Sc": {"anions_around": 5.389, "median_bond_angstrom": 2.085}}, "largest_force_left_ev_angstrom": 0.055, "structure_from_learned_potential": {"lattice_angstrom": [[11.723, 0.0, 0.0], [0.0, 11.723, 0.0], [0.0, 0.0, 11.723]], "sites_fractional": [["O", 0.1922, 0.4283, 0.9487], ["Ba", 0.9022, 0.9071, 0.7709], ["O", 0.1631, 0.3974, 0.579], ["O", 0.4745, 0.9621, 0.0547], ["Sc", 0.5639, 0.5658, 0.1278], ["Ba", 0.9836, 0.7603, 0.1978], ["O", 0.7321, 0.8467, 0.1519], ["Sc", 0.9178, 0.8996, 0.4895], ["Ba", 0.5633, 0.9071, 0.7698], ["O", 0.2509, 0.5773, 0.6843], ["O", 0.0339, 0.1905, 0.3113], ["Sc", 0.7856, 0.9749, 0.2497], ["Sc", 0.5516, 0.8421, 0.1418], ["O", 0.0878, 0.8613, 0.3917], ["O", 0.0132, 0.5779, 0.7749], ["O", 0.8526, 0.2971, 0.0273], ["Sc", 0.273, 0.5186, 0.5099], ["Sc", 0.0386, 0.0161, 0.0064], ["O", 0.5838, 0.7407, 0.4825], ["O", 0.6476, 0.3242, 0.5345], ["O", 0.3147, 0.3313, 0.7868], ["O", 0.2135, 0.8054, 0.647], ["O", 0.5252, 0.6567, 0.7244], ["O", 0.0785, 0.1883, 0.026], ["O", 0.2677, 0.1001, 0.8597], ["Sc", 0.4808, 0.1332, 0.008], ["Sc", 0.7277, 0.6639, 0.3725], ["O", 0.7967, 0.8205, 0.3827], ["O", 0.1204, 0.9503, 0.1455], ["O", 0.7184, 0.0701, 0.3979], ["O", 0.9376, 0.0712, 0.5468], ["O", 0.7137, 0.9633, 0.9242], ["O", 0.3528, 0.878, 0.4353], ["Sc", 0.4581, 0.7684, 0.3601], ["Sc", 0.852, 0.4497, 0.1503], ["Sc", 0.6495, 0.2779, 0.1706], ["Sc", 0.2363, 0.9433, 0.7648], ["O", 0.9733, 0.788, 0.6054], ["O", 0.5976, 0.3681, 0.3147], ["O", 0.4103, 0.7431, 0.1926], ["Sc", 0.2083, 0.2478, 0.925], ["O", 0.2988, 0.0663, 0.6409], ["Sc", 0.0909, 0.6792, 0.6523], ["Sc", 0.1784, 0.4322, 0.7501], ["O", 0.5336, 0.9993, 0.562], ["O", 0.7681, 0.515, 0.8612], ["O", 0.9294, 0.9966, 0.3338], ["O", 0.0742, 0.2931, 0.7902], ["Sc", 0.7665, 0.0988, 0.0076], ["Ba", 0.8567, 0.4492, 0.6643], ["O", 0.4954, 0.1887, 0.1829], ["Sc", 0.3116, 0.5821, 0.2438], ["Sc", 0.9628, 0.2245, 0.1589], ["Ba", 0.2811, 0.825, 0.0336], ["O", 0.3589, 0.8472, 0.8245], ["O", 0.6908, 0.0994, 0.1769], ["Sc", 0.8973, 0.6317, 0.8918], ["Sc", 0.7532, 0.8142, 0.9878], ["O", 0.7636, 0.9224, 0.6007], ["Sc", 0.6528, 0.9103, 0.4803], ["O", 0.7937, 0.289, 0.7982], ["O", 0.92, 0.7861, 0.9801], ["Sc", 0.5641, 0.5956, 0.5687], ["Sc", 0.7483, 0.3935, 0.4021], ["O", 0.9384, 0.5607, 0.0438], ["O", 0.5566, 0.9167, 0.3057], ["O", 0.0249, 0.3919, 0.169], ["Sc", 0.379, 0.4452, 0.9569], ["Sc", 0.7005, 0.3674, 0.9274], ["O", 0.6023, 0.7014, 0.0172], ["O", 0.4536, 0.1777, 0.4164], ["Ba", 0.7083, 0.1474, 0.6417], ["O", 0.4083, 0.4935, 0.128], ["O", 0.5486, 0.461, 0.9149], ["O", 0.8352, 0.5397, 0.2994], ["Sc", 0.6214, 0.6135, 0.8647], ["Ba", 0.1184, 0.1852, 0.5796], ["Sc", 0.0979, 0.5025, 0.0656], ["Ba", 0.0413, 0.4428, 0.3834], ["Sc", 0.2145, 0.7845, 0.4694], ["Sc", 0.3545, 0.6839, 0.7677], ["O", 0.9097, 0.0884, 0.8935], ["O", 0.3566, 0.2626, 0.0113], ["O", 0.6855, 0.4426, 0.1007], ["Sc", 0.3771, 0.1729, 0.7557], ["Sc", 0.5072, 0.3375, 0.4528], ["O", 0.1665, 0.6222, 0.1636], ["O", 0.8814, 0.3149, 0.4847], ["Sc", 0.5635, 0.0896, 0.3053], ["O", 0.2657, 0.447, 0.3446], ["O", 0.5965, 0.6518, 0.2688], ["O", 0.3313, 0.659, 0.4028], ["O", 0.4459, 0.4824, 0.5286], ["Ba", 0.2962, 0.2532, 0.2419], ["Sc", 0.8864, 0.1558, 0.4069], ["O", 0.7173, 0.5473, 0.5046], ["O", 0.1103, 0.9258, 0.8755], ["O", 0.8152, 0.2983, 0.2571], ["Sc", 0.3727, 0.0361, 0.49], ["O", 0.5136, 0.1197, 0.8277], ["O", 0.8983, 0.0555, 0.1163], ["Sc", 0.9392, 0.2493, 0.8825], ["Sc", 0.1037, 0.013, 0.3077], ["O", 0.3501, 0.6104, 0.9119], ["O", 0.6339, 0.2223, 0.9998], ["O", 0.7517, 0.7295, 0.8347], ["O", 0.2315, 0.0856, 0.3936], ["O", 0.1268, 0.6262, 0.4945]]}, "structure_after_r2scan": {"lattice_angstrom": [[11.869, 0.105, 0.201], [0.105, 11.485, -0.209], [0.201, -0.209, 11.799]], "sites_fractional": [["O", 0.1961, 0.4281, 0.9528], ["Ba", 0.8986, 0.906, 0.7625], ["O", 0.164, 0.3988, 0.5839], ["O", 0.472, 0.9633, 0.0484], ["Sc", 0.5564, 0.5752, 0.1212], ["Ba", 0.9786, 0.7613, 0.1976], ["O", 0.7259, 0.8515, 0.15], ["Sc", 0.9131, 0.8908, 0.485], ["Ba", 0.5628, 0.9041, 0.7681], ["O", 0.2502, 0.5862, 0.6855], ["O", 0.0307, 0.1874, 0.3118], ["Sc", 0.7853, 0.979, 0.2476], ["Sc", 0.5494, 0.8501, 0.1403], ["O", 0.0823, 0.8552, 0.3855], ["O", 0.0206, 0.577, 0.7769], ["O", 0.8526, 0.2948, 0.029], ["Sc", 0.2725, 0.5178, 0.5089], ["Sc", 0.0344, 0.0047, 0.004], ["O", 0.5818, 0.7427, 0.4817], ["O", 0.6439, 0.3293, 0.5447], ["O", 0.3201, 0.3339, 0.7872], ["O", 0.184, 0.8279, 0.6313], ["O", 0.5388, 0.6503, 0.7285], ["O", 0.0762, 0.1827, 0.0226], ["O", 0.2721, 0.0955, 0.8569], ["Sc", 0.4849, 0.1363, 0.0045], ["Sc", 0.7261, 0.6648, 0.3705], ["O", 0.7912, 0.8237, 0.3776], ["O", 0.1187, 0.9463, 0.1422], ["O", 0.7163, 0.0747, 0.3986], ["O", 0.937, 0.0641, 0.5461], ["O", 0.7123, 0.9696, 0.9213], ["O", 0.3527, 0.8736, 0.4366], ["Sc", 0.4616, 0.7629, 0.3568], ["Sc", 0.8513, 0.4529, 0.1522], ["Sc", 0.6481, 0.2841, 0.1721], ["Sc", 0.2341, 0.9414, 0.7587], ["O", 0.9554, 0.768, 0.5947], ["O", 0.6001, 0.3566, 0.3264], ["O", 0.4198, 0.7368, 0.1863], ["Sc", 0.2068, 0.2448, 0.926], ["O", 0.2938, 0.07, 0.6376], ["Sc", 0.0887, 0.6843, 0.6498], ["Sc", 0.179, 0.4364, 0.7539], ["O", 0.5272, 0.0067, 0.5669], ["O", 0.7786, 0.5158, 0.8732], ["O", 0.9274, 0.9913, 0.3308], ["O", 0.0822, 0.2916, 0.7954], ["Sc", 0.7706, 0.1028, 0.0095], ["Ba", 0.8585, 0.4546, 0.6665], ["O", 0.496, 0.1921, 0.1806], ["Sc", 0.3089, 0.576, 0.244], ["Sc", 0.9623, 0.2227, 0.1612], ["Ba", 0.2859, 0.8215, 0.0288], ["O", 0.3552, 0.8357, 0.8092], ["O", 0.6923, 0.1058, 0.1789], ["Sc", 0.9055, 0.6341, 0.8972], ["Sc", 0.754, 0.8218, 0.9861], ["O", 0.7555, 0.925, 0.5997], ["Sc", 0.6485, 0.9174, 0.4796], ["O", 0.8033, 0.2889, 0.8], ["O", 0.9213, 0.797, 0.9805], ["Sc", 0.5679, 0.5962, 0.5671], ["Sc", 0.7474, 0.3904, 0.4074], ["O", 0.9425, 0.5651, 0.0478], ["O", 0.5481, 0.9248, 0.3067], ["O", 0.0232, 0.3912, 0.1701], ["Sc", 0.383, 0.4376, 0.9587], ["Sc", 0.7061, 0.3694, 0.9335], ["O", 0.605, 0.71, 0.0133], ["O", 0.4466, 0.1803, 0.4172], ["Ba", 0.6994, 0.1523, 0.6544], ["O", 0.4108, 0.4873, 0.1282], ["O", 0.5557, 0.4658, 0.9222], ["O", 0.8411, 0.5452, 0.3003], ["Sc", 0.6338, 0.6148, 0.8658], ["Ba", 0.1156, 0.1838, 0.5778], ["Sc", 0.098, 0.5022, 0.0708], ["Ba", 0.0397, 0.4447, 0.3837], ["Sc", 0.2107, 0.7869, 0.4625], ["Sc", 0.3677, 0.6662, 0.7728], ["O", 0.9127, 0.0838, 0.8948], ["O", 0.356, 0.26, 0.0092], ["O", 0.6856, 0.4485, 0.1061], ["Sc", 0.3785, 0.1703, 0.7526], ["Sc", 0.5067, 0.3364, 0.4634], ["O", 0.1657, 0.6211, 0.1709], ["O", 0.8794, 0.316, 0.4872], ["Sc", 0.5641, 0.0996, 0.3056], ["O", 0.2618, 0.4418, 0.3443], ["O", 0.5995, 0.6487, 0.2679], ["O", 0.3343, 0.6552, 0.3976], ["O", 0.444, 0.4888, 0.5314], ["Ba", 0.2949, 0.2429, 0.2425], ["Sc", 0.8858, 0.1503, 0.4133], ["O", 0.7199, 0.5484, 0.5021], ["O", 0.1109, 0.9177, 0.8713], ["O", 0.8158, 0.3027, 0.2553], ["Sc", 0.3709, 0.0356, 0.4872], ["O", 0.5157, 0.1231, 0.8238], ["O", 0.8963, 0.053, 0.1171], ["Sc", 0.9441, 0.2469, 0.884], ["Sc", 0.101, 0.0098, 0.3059], ["O", 0.3519, 0.6064, 0.9192], ["O", 0.637, 0.2239, 0.9999], ["O", 0.762, 0.7296, 0.834], ["O", 0.2286, 0.0801, 0.3919], ["O", 0.1331, 0.6261, 0.4941]]}, "run_times": ["r²SCAN and HSE06 on the channel's crystal in our DFT code (4 atoms): 11 s on 16 vCPUs (Intel Xeon).", "melt and quench of the insulator on the channel with PET-MAD, 10 runs (285 atoms): 756 to 1,455 s each on 16 vCPUs (AMD EPYC, Intel Xeon).", "r²SCAN relaxation of the stack in our DFT code, 10 runs (375 atoms): 367 to 1,126 s each on 16 vCPUs (AMD EPYC, Intel Xeon).", "melt, quench and vibrations of the glass with PET-MAD, on its energy's gradient, 6 runs (108 atoms): 1,756 to 2,033 s each on 4 vCPUs (Intel Xeon).", "r²SCAN relaxation of the glass in our DFT code, 6 runs (108 atoms): 149 to 285 s each on 16 vCPUs (AMD EPYC, Intel Xeon).", "levels of the glass in our DFT code, once with HSE06 and twice with dielectric-dependent PBE0, 6 runs (108 atoms): 293 to 520 s each on 16 vCPUs (AMD EPYC, Intel Xeon)."]}